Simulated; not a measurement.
{"formula": "BaZn2Ge2", "space_group": "I4/mmm", "property": "orbital make-up of the electronic states", "method": {"name": "r²SCAN, with Löwdin's projections of the states", "program": "our DFT code", "known_error": "In our tests on 61 crystals, our DFT code and VASP agreed within 0.05 eV on a centre and 1 point on a share nine times in ten, but another choice of orbitals often changes a share by 10 to 60% of itself, and typically moves a centre by 0.1 eV, or by 0.3 for an early metal's d and 0.7 for a metal's p."}, "notes": ["Our DFT code projects the states on free atoms' orbitals, made orthogonal by Löwdin's method, and our own script averages over energy, so counts and shares are approximate.", "A shell's centre is the mean energy of the middle 80% of its filled states, over all its element's atoms, and its marks are the means around their 10% and 90% points. Its count includes its share of the bonds, so a formally empty shell has one too.", "In our tests against measurement (in arXiv:1505.05245 and arXiv:2007.11150), r²SCAN put the d states of Zn and Cd 1.6 to 3.2 eV too high.", "Energies are from the Fermi level, and states are counted down to −17 eV. A shell may have gaps between its marks, so its centre is a mean and needn't be a level. Weight in a distant band can pull a mark far out, and the centre too.", "Densities of states are of both spins, and are converged to about 5%, except beside narrow peaks and in dips. Those at the Fermi level are averaged over about 0.1 eV, so beside a steep edge they take in its tail.", "The rest of the states lies in shells that aren't named, such as most elements' outer s, or in no orbital, as between the atoms. Most metals' empty p shells aren't projected on, so their neighbours' counts and shares take in part of that weight.", "The empty d shell of Ba is projected on for the shares, and not for the counts.", "The d shell of Ba is wide enough to take in part of the neighbours' states, so its weight at the Fermi level can be too high.", "These states are calculated without spin–orbit coupling, which would split Ba 5p."], "caution": "The crystal's structure or ground state is in some doubt; see the notes after the results.", "values": {"filled_shells": {"Ba 5p": {"electrons_per_atom": 6.0, "centre_eV": -13.4, "lower_mark_eV": -13.6, "upper_mark_eV": -12.4}, "Zn 3d": {"electrons_per_atom": 10.0, "centre_eV": -7.35, "lower_mark_eV": -7.7, "upper_mark_eV": -7.0}, "Ge 4s": {"electrons_per_atom": 1.8, "centre_eV": -8.02, "lower_mark_eV": -10.4, "upper_mark_eV": -3.1}, "Ge 4p": {"electrons_per_atom": 3.4, "centre_eV": -2.6, "lower_mark_eV": -7.3, "upper_mark_eV": -0.6}}, "states_at_the_fermi_level_per_eV_per_atom": 0.31, "mean_states_per_eV_per_atom_in_ranges_from_the_fermi_level": {"−1.5 to 0 eV": 0.45, "−0.3 to 0 eV": 0.39, "0 to 0.3 eV": 0.3, "0 to 1.5 eV": 0.24}, "shares_at_the_fermi_level_percent": {"Ge 4p": 58, "Ba 5d": 18, "Ge 4s": 6, "Zn 3d": 2, "the rest": 17}, "states_at_the_fermi_level_per_eV_per_atom_of_its_element": {"Ba 5d": 0.28, "Zn 3d": 0.012, "Ge 4s": 0.047, "Ge 4p": 0.44}}, "structure": {"cell": {"a": 4.521, "c": 10.686}, "sites": [["Ba", "2a", 0, 0, 0], ["Zn", "4e", 0, 0, 0.3791], ["Ge", "4d", 0, 0.5, 0.25]], "relaxed_in": "r²SCAN", "starting_structure": "a calculated one from the Alexandria database"}, "ground_state": {"method": "r²SCAN", "program": "our DFT code", "energy_above_hull_meV_per_atom": 84, "magnetic_order": "none"}, "notes_on_the_results": {"notes": ["Within 1.5 eV of the Fermi level the density of states, per eV and atom and averaged over about 0.1 eV, is highest (0.56) at −1.25 eV. Within 1.5 eV of the Fermi level it is lowest (0.18) at +1.10 eV.", "The remaining notes are on the crystal's structure and ground state.", "The crystal lies 84 meV per atom above another structure of this formula, one from the Materials Project in space group I4/mmm too but with its atoms arranged differently."]}, "run_times": {"this_property": ["Our DFT code, r²SCAN single point with density of states, 2 runs (5 atoms, 9×9×9 k-mesh, 16×16×16 k-mesh for the density of states): 30 to 31 s each on 4 vCPUs (AMD EPYC).", "Of these, the runs added for the analysis of the shells (methods run: r²SCAN) used 2.1 vCPU-minutes.", "Of these, the runs added for the analysis of the Fermi level (methods run: r²SCAN) used 2.0 vCPU-minutes.", "A calculation may also rest on runs that weren't added for it."]}}